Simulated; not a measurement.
{"formula": "Ca2Gd2NiMnO8", "space_group": "Cm", "property": "refractive index and optical absorption", "method": {"name": "r²SCAN+U by independent particles, moved to HSE06's gap, without excitons, local fields, phonons or spin–orbit coupling", "program": "dft", "known_error": "We have no test on magnets, and in our tests on 54 other crystals with direct gaps over 1.2 eV, it missed the refractive index measured below the gap by 3% on average."}, "notes": ["In a magnet one shift for all transitions is crude, and those within an ion's own shell, which colour many such crystals, are missing. r²SCAN+U misplaces the f levels of Gd, so the transitions from or to them are unreliable.", "The onsets share the error of HSE06's gap. In our tests on 44 magnetic insulators of 3d metals, HSE06 missed the measured gap, mostly an edge of absorption, by 0.7 eV on average, and was usually too wide.", "Coordinates of k are in the reciprocal axes of the conventional cell.", "The remaining notes are on the crystal's structure and ground state.", "In our tests on oxides, the gap in r²SCAN with a U missed measured ones by 0.5 eV on average, and was about as often too wide as too narrow.", "r²SCAN+U can choose the wrong magnetic order, or give one to a crystal that really has none."], "values": {"refractive_index_at_long_wavelengths": 2.19, "electronic_permittivity": 4.81, "refractive_index_at_589_nm": 2.31, "refractive_index_at_589_nm_by_polarisation": {"at 4° from a": 2.21, "along b": 2.34, "nearly perpendicular to the ab plane": 2.37}, "birefringence_at_long_wavelengths": 0.086, "birefringence_at_589_nm": 0.153, "abbe_number": 11, "onset_of_direct_absorption_at_1_per_μm_eV": 2.86, "onset_above_band_gap_eV": 0.06, "onset_of_direct_absorption_at_10_per_μm_eV": 3.09, "direct_absorption_at_589_nm_per_μm": 0, "efficiency_of_an_ideal_solar_cell_0.5_μm_thick_by_direct_absorption_percent": 6.2}, "structure": {"cell": {"a": 11.663, "b": 5.258, "c": 5.509, "beta": 90.5}, "sites": [["Ca", "2a", 0, 0, 0], ["Ca", "2a", 0.2113, 0, 0.5106], ["Gd", "2a", 0.494, 0, 0.4621], ["Gd", "2a", 0.7176, 0, 0.9702], ["Ni", "2a", 0.3555, 0, 0.9849], ["Mn", "2a", 0.857, 0, 0.4854], ["O", "2a", 0.0185, 0, 0.4297], ["O", "2a", 0.1837, 0, 0.9255], ["O", "2a", 0.5353, 0, 0.0585], ["O", "2a", 0.685, 0, 0.5508], ["O", "4b", 0.3358, 0.2542, 0.2468], ["O", "4b", 0.3764, 0.2538, 0.7247]], "relaxed_in": "r²SCAN+U (U = 2.4 eV on Ni and 1.7 eV on Mn)", "starting_structure": "a calculated one from the Materials Project"}, "ground_state": {"method": "r²SCAN+U", "program": "dft", "energy_above_hull_meV_per_atom": 44, "magnetic_order": "ferrimagnetic"}, "notes_on_the_results": {"notes": ["Every transition is moved up by 0.96 eV, which makes the least direct gap 2.80 eV, as in HSE06. That is also its band gap, to within 0.02 eV.", "The transition across r²SCAN+U's least direct gap, at the zone-boundary point k = (0, 0, 0.5), is weak: its Kane energy 2|p|²/m is 0.62 eV, as a mean over polarisations. The first transition at that point whose mean Kane energy is 1 eV or more lies 0.87 eV higher.", "Some polarisation reaches 1 per μm at 2.81 eV, and at 3.78 eV all of them do, a spread of 0.97 eV. The first polarisation lies along b and the last at 5° from a, 90° apart.", "Up to 10 eV, the mean ε₂, smoothed by 0.1 eV, has peaks of 2.3 at 3.2 eV, 3.5 at 3.8 eV, 3.3 at 5.6 eV and 5.5 at 8.8 eV.", "Sunlight (AM1.5G) offers 3.1 mA/cm² above the band gap of 2.79 eV, of which a film 500 nm thick on a mirror, with no reflection at its front, absorbs 2.7. With only the radiative loss of a perfect absorber with that gap, a film's efficiency would be 6.2%."]}, "run_times": {"this_property": ["HSE06 single point with band energies (14 atoms, 48 k-points, bands at 6 k-points, spin-polarised): 92 s on 16 vCPUs (Intel Xeon).", "r²SCAN+U single point with independent-particle optics (14 atoms, 240 k-points, 120-point k-mesh for the optics, 154 bands, k·p interpolation between the k-points, spin-polarised): 2.1 min on 16 vCPUs (Intel Xeon).", "r²SCAN+U single point with independent-particle optics (14 atoms, 240 k-points, 1 k-point for the optics, 64 empty bands, spin-polarised): 2.5 min on 16 vCPUs (Intel Xeon).", "Together these used 97 vCPU-minutes."]}}